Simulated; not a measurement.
{"series": "Wet etching of Si(NH₂)₃–N(SiH₃)₂, with 3 further water molecules", "what_changes": "the etchant", "about": "These values are gathered from the members' own records, and the series may have further members that aren't given here. A pair of members is compared in the methods that have both. The methods disagree on it if two put it in opposite orders, each by more than any stated margin, and it's otherwise too close to tell if one is within that margin. Signs are counted likewise. A percentage is null where the mean size is within the margin. Agreement between methods doesn't show that they're right.", "quantities": [{"quantity": "the free-energy barrier at 25 °C, in kJ/mol, as the largest rise from the separate reactants, their complex or an intermediate", "methods_and_checks": ["Each cluster is a free molecule, whose name gives the bond that breaks after a dash, or as atoms 1 and 2 of its SMILES, and one step's rate isn't a film's etch rate. The functionals' values are def2-TZVPD single points by PySCF 2.15.1, in SMD water unless another continuum is named, on B3LYP-D4's structures, which a learned potential proposed, and with B3LYP-D4's vibrations. Any CCSD(T) is Psi4 1.11's DLPNO, with MP2's correction to the basis limit and ωB97M-V's solvation. The separate reactants are the cluster alone, and the etchant with its waters, each at 1 mol/L but for water, which is pure. Every method's barrier is along the path whose top is the lowest found by ωB97M-V, though it may start from a minimum beside that path, and every method's highest free energy is on that same path, which needn't be the lowest by the other methods. These calculations missed their check against measurements. ωB97M-V's barriers are 13 kJ/mol (17%) off on average for molecules in water, and order 49 of 53 clearly different pairs rightly, but its differences are about as far off as the measured ones are large. Against films' etch rates it's 27 kJ/mol (30%) off for Si, Ge and their compounds, and 44 (54%) too low for metals' oxides. It orders only 24 of 35 clear pairs of films rightly, and wrongly makes nitride faster than silica in dilute HF, and Ge slower than Si in H₂O₂.", {"for": ["OH⁻", "H₃O⁺ (hydrolysis)", "water, helped by HF", "water, helped by F⁻", "water, helped by H₃PO₄", "water, helped by NH₃", "water, helped by NH₄⁺", "water, helped by ethylenediamine", "OH⁻ with N(CH₃)₄⁺", "water, helped by acetic acid"], "about": "Water's own path also runs in such a bath, so a barrier above water's doesn't mean that this etchant slows the step."}, {"for": ["two HF", "HF with H₃O⁺", "F⁻ with NH₄⁺", "HF₂⁻ with NH₄⁺", "HF with HCl", "HF with acetic acid", "HF with H₃PO₄", "H₃PO₄ with H₃O⁺", "H₂SO₄", "HCl", "OH⁻ with N(CH₃)₄⁺"], "about": "The etchant's parts start together, and the cost of bringing them together from a dilute bath is left out."}]}, {"quantity": "the path's highest free energy above the separate reactants at 25 °C, in kJ/mol", "methods_and_checks": ["Each cluster is a free molecule, whose name gives the bond that breaks after a dash, or as atoms 1 and 2 of its SMILES, and one step's rate isn't a film's etch rate. The functionals' values are def2-TZVPD single points by PySCF 2.15.1, in SMD water unless another continuum is named, on B3LYP-D4's structures, which a learned potential proposed, and with B3LYP-D4's vibrations. Any CCSD(T) is Psi4 1.11's DLPNO, with MP2's correction to the basis limit and ωB97M-V's solvation. The separate reactants are the cluster alone, and the etchant with its waters, each at 1 mol/L but for water, which is pure. Every method's barrier is along the path whose top is the lowest found by ωB97M-V, though it may start from a minimum beside that path, and every method's highest free energy is on that same path, which needn't be the lowest by the other methods. These calculations missed their check against measurements. ωB97M-V's barriers are 13 kJ/mol (17%) off on average for molecules in water, and order 49 of 53 clearly different pairs rightly, but its differences are about as far off as the measured ones are large. Against films' etch rates it's 27 kJ/mol (30%) off for Si, Ge and their compounds, and 44 (54%) too low for metals' oxides. It orders only 24 of 35 clear pairs of films rightly, and wrongly makes nitride faster than silica in dilute HF, and Ge slower than Si in H₂O₂.", {"for": ["OH⁻", "H₃O⁺ (hydrolysis)", "water, helped by HF", "water, helped by F⁻", "water, helped by H₃PO₄", "water, helped by NH₃", "water, helped by NH₄⁺", "water, helped by ethylenediamine", "OH⁻ with N(CH₃)₄⁺", "water, helped by acetic acid"], "about": "Water's own path also runs in such a bath, so a barrier above water's doesn't mean that this etchant slows the step."}, {"for": ["two HF", "HF with H₃O⁺", "F⁻ with NH₄⁺", "HF₂⁻ with NH₄⁺", "HF with HCl", "HF with acetic acid", "HF with H₃PO₄", "H₃PO₄ with H₃O⁺", "H₂SO₄", "HCl", "OH⁻ with N(CH₃)₄⁺"], "about": "The etchant's parts start together, and the cost of bringing them together from a dilute bath is left out."}], "members": [{"member": "water", "ωB97M-V": 83.7, "PBE0-D3(BJ)": 77.0, "r²SCAN-D4": 71.5, "LC-ωPBE-D3(BJ)": 80.1, "CCSD(T)": 92.5, "ωB97M-V in C-PCM": 88.6}, {"member": "OH⁻", "ωB97M-V": 60.8, "PBE0-D3(BJ)": 64.4, "r²SCAN-D4": 58.4, "LC-ωPBE-D3(BJ)": 67.1, "CCSD(T)": 66.4, "ωB97M-V in C-PCM": 64.2}, {"member": "H₃O⁺ (hydrolysis)", "ωB97M-V": 8.0, "PBE0-D3(BJ)": -3.9, "r²SCAN-D4": -3.6, "LC-ωPBE-D3(BJ)": -0.2, "CCSD(T)": 14.3, "ωB97M-V in C-PCM": 7.8}, {"member": "HF", "ωB97M-V": 23.9, "PBE0-D3(BJ)": 22.8, "r²SCAN-D4": 10.9, "LC-ωPBE-D3(BJ)": 21.0, "CCSD(T)": 32.4, "ωB97M-V in C-PCM": 32.0}, {"member": "F⁻", "ωB97M-V": 85.8, "PBE0-D3(BJ)": 83.8, "r²SCAN-D4": 73.4, "LC-ωPBE-D3(BJ)": 98.9, "CCSD(T)": 88.2, "ωB97M-V in C-PCM": 86.9}, {"member": "HF₂⁻", "ωB97M-V": 87.6, "PBE0-D3(BJ)": 79.8, "r²SCAN-D4": 67.8, "LC-ωPBE-D3(BJ)": 95.6, "CCSD(T)": 92.6}, {"member": "two HF", "ωB97M-V": -4.2, "PBE0-D3(BJ)": 3.4, "r²SCAN-D4": -2.9, "LC-ωPBE-D3(BJ)": -4.4, "ωB97M-V in C-PCM": 5.3}, {"member": "H₂F₃⁻", "ωB97M-V": 19.2, "PBE0-D3(BJ)": 27.6, "r²SCAN-D4": 16.9, "LC-ωPBE-D3(BJ)": 23.0, "ωB97M-V in C-PCM": 40.3}, {"member": "HF with H₃O⁺", "ωB97M-V": -21.7, "PBE0-D3(BJ)": -22.2, "r²SCAN-D4": -19.3, "LC-ωPBE-D3(BJ)": -26.6, "CCSD(T)": -19.6, "ωB97M-V in C-PCM": -24.9}, {"member": "F⁻ with NH₄⁺", "ωB97M-V": 68.2, "PBE0-D3(BJ)": 64.1, "r²SCAN-D4": 64.6, "LC-ωPBE-D3(BJ)": 71.7, "ωB97M-V in C-PCM": 69.1}, {"member": "HF₂⁻ with NH₄⁺", "ωB97M-V": 31.2, "PBE0-D3(BJ)": 29.5, "r²SCAN-D4": 23.9, "LC-ωPBE-D3(BJ)": 37.4, "ωB97M-V in C-PCM": 47.0}, {"member": "HF with HCl", "ωB97M-V": -17.2, "PBE0-D3(BJ)": -13.6, "r²SCAN-D4": -12.2, "LC-ωPBE-D3(BJ)": -19.8, "ωB97M-V in C-PCM": -21.0}, {"member": "HF with acetic acid", "ωB97M-V": 3.9, "PBE0-D3(BJ)": 6.5, "r²SCAN-D4": 2.6, "LC-ωPBE-D3(BJ)": 3.2, "ωB97M-V in C-PCM": 19.0}, {"member": "HF with H₃PO₄", "ωB97M-V": 3.9, "PBE0-D3(BJ)": 3.3, "r²SCAN-D4": -1.9, "LC-ωPBE-D3(BJ)": 1.1, "ωB97M-V in C-PCM": 14.5}, {"member": "water, helped by HF", "ωB97M-V": 31.7, "PBE0-D3(BJ)": 29.5, "r²SCAN-D4": 26.8, "LC-ωPBE-D3(BJ)": 26.8, "ωB97M-V in C-PCM": 40.1}, {"member": "water, helped by F⁻", "ωB97M-V": 110.7, "PBE0-D3(BJ)": 100.6, "r²SCAN-D4": 90.0, "LC-ωPBE-D3(BJ)": 106.1, "ωB97M-V in C-PCM": 116.1}, {"member": "H₃PO₄", "ωB97M-V": 8.5, "PBE0-D3(BJ)": 6.0, "r²SCAN-D4": 5.2, "LC-ωPBE-D3(BJ)": 4.5, "ωB97M-V in C-PCM": 20.5}, {"member": "H₂PO₄⁻", "ωB97M-V": 38.5, "PBE0-D3(BJ)": 39.1, "r²SCAN-D4": 37.0, "LC-ωPBE-D3(BJ)": 32.6, "ωB97M-V in C-PCM": 50.8}, {"member": "H₃PO₄ with H₃O⁺", "ωB97M-V": -4.3, "PBE0-D3(BJ)": -8.6, "r²SCAN-D4": -7.4, "ωB97M-V in C-PCM": 7.9}, {"member": "water, helped by H₃PO₄", "ωB97M-V": 10.6, "PBE0-D3(BJ)": 7.9, "r²SCAN-D4": 8.2, "LC-ωPBE-D3(BJ)": 5.8, "ωB97M-V in C-PCM": 21.6}, {"member": "H₂SO₄", "ωB97M-V": -16.2, "PBE0-D3(BJ)": -18.0, "r²SCAN-D4": -15.3, "LC-ωPBE-D3(BJ)": -23.3}, {"member": "HCl", "ωB97M-V": 55.7, "PBE0-D3(BJ)": 59.9, "r²SCAN-D4": 64.7, "LC-ωPBE-D3(BJ)": 54.8, "ωB97M-V in C-PCM": 62.3}, {"member": "NH₃", "ωB97M-V": 117.5, "PBE0-D3(BJ)": 112.4, "r²SCAN-D4": 105.0, "LC-ωPBE-D3(BJ)": 118.8, "ωB97M-V in C-PCM": 131.3}, {"member": "water, helped by NH₃", "ωB97M-V": 75.6, "PBE0-D3(BJ)": 60.0, "r²SCAN-D4": 51.5, "LC-ωPBE-D3(BJ)": 67.1, "ωB97M-V in C-PCM": 86.9}, {"member": "water, helped by NH₄⁺", "ωB97M-V": 53.1, "PBE0-D3(BJ)": 45.7, "r²SCAN-D4": 41.6, "LC-ωPBE-D3(BJ)": 51.2, "ωB97M-V in C-PCM": 62.3}, {"member": "water, helped by ethylenediamine", "ωB97M-V": 79.2, "PBE0-D3(BJ)": 69.4, "r²SCAN-D4": 59.3, "LC-ωPBE-D3(BJ)": 79.3, "ωB97M-V in C-PCM": 84.2}, {"member": "OH⁻ with N(CH₃)₄⁺", "ωB97M-V": 52.0, "PBE0-D3(BJ)": 53.9, "r²SCAN-D4": 52.3, "LC-ωPBE-D3(BJ)": 57.0, "ωB97M-V in C-PCM": 54.6}, {"member": "NH₂O⁻", "ωB97M-V": 64.8, "PBE0-D3(BJ)": 67.3, "r²SCAN-D4": 60.9, "LC-ωPBE-D3(BJ)": 75.8, "ωB97M-V in C-PCM": 66.0}, {"member": "NH₂OH, by its O", "ωB97M-V": 71.5, "PBE0-D3(BJ)": 66.4, "r²SCAN-D4": 59.2, "LC-ωPBE-D3(BJ)": 68.6, "ωB97M-V in C-PCM": 85.5}, {"member": "HO₂⁻, keeping its O–O bond", "ωB97M-V": 86.1, "PBE0-D3(BJ)": 79.5, "r²SCAN-D4": 71.1, "LC-ωPBE-D3(BJ)": 93.6, "ωB97M-V in C-PCM": 88.5}, {"member": "H₂O₂, keeping its O–O bond", "ωB97M-V": 58.0, "PBE0-D3(BJ)": 54.4, "r²SCAN-D4": 45.4, "LC-ωPBE-D3(BJ)": 56.8, "ωB97M-V in C-PCM": 69.3}, {"member": "water, helped by acetic acid", "ωB97M-V": 29.2, "PBE0-D3(BJ)": 25.2, "r²SCAN-D4": 21.9, "LC-ωPBE-D3(BJ)": 27.7, "ωB97M-V in C-PCM": 42.5}]}, {"quantity": "the free energy of the whole reaction with the neutral reagent, between separate molecules with no explicit water at 25 °C, in kJ/mol", "methods_and_checks": ["Each cluster is a free molecule, whose name gives the bond that breaks after a dash, or as atoms 1 and 2 of its SMILES, and one step's rate isn't a film's etch rate. The functionals' values are def2-TZVPD single points by PySCF 2.15.1, in SMD water unless another continuum is named, on B3LYP-D4's structures, which a learned potential proposed, and with B3LYP-D4's vibrations. Any CCSD(T) is Psi4 1.11's DLPNO, with MP2's correction to the basis limit and ωB97M-V's solvation. The separate reactants are the cluster alone, and the etchant with its waters, each at 1 mol/L but for water, which is pure.", "Against eight measured equilibria, ωB97M-V's net reactions are 28 kJ/mol (109%) too favourable for the four in which HF replaces a borate's OH, and 6 (47%) off on average for the rest.", {"for": ["HF"], "about": "Against the NBS tables (Wagman et al., J. Phys. Chem. Ref. Data 11, Suppl. 2, 1982), ωB97M-V in SMD hydrates a lone HF 14 kJ/mol (43%) too weakly, and a water 4 kJ/mol (16%) too strongly, which by itself makes the side with HF too high."}], "members": [{"member": "water", "ωB97M-V": -39.8, "PBE0-D3(BJ)": -35.9, "r²SCAN-D4": -43.0, "LC-ωPBE-D3(BJ)": -33.3, "CCSD(T)": -39.8, "ωB97M-V in C-PCM": -43.4}, {"member": "HF", "ωB97M-V": -86.0, "PBE0-D3(BJ)": -80.4, "r²SCAN-D4": -90.2, "LC-ωPBE-D3(BJ)": -79.3, "CCSD(T)": -84.6, "ωB97M-V in C-PCM": -86.5}, {"member": "H₃PO₄", "note": "The form of N[Si](N)(N)OP(=O)(O)O that is used has NH₃(Si) and O(P) in place of the named form's NH₂(Si) and OH(P), since none was found that is clearly lower by ωB97M-V.", "ωB97M-V": -74.5, "PBE0-D3(BJ)": -75.7, "r²SCAN-D4": -80.7, "LC-ωPBE-D3(BJ)": -76.0, "CCSD(T)": -74.6, "ωB97M-V in C-PCM": -64.7}, {"member": "H₂SO₄", "note": "The form of N[Si](N)(N)OS(=O)(=O)O that is used has NH₃(Si) and O(S) in place of the named form's NH₂(Si) and OH(S), since none was found that is clearly lower by ωB97M-V.", "ωB97M-V": -118.1, "PBE0-D3(BJ)": -117.4, "r²SCAN-D4": -122.5, "LC-ωPBE-D3(BJ)": -120.1, "CCSD(T)": -118.1, "ωB97M-V in C-PCM": -108.7}, {"member": "HCl", "ωB97M-V": -44.9, "PBE0-D3(BJ)": -46.8, "r²SCAN-D4": -48.2, "LC-ωPBE-D3(BJ)": -40.6, "CCSD(T)": -43.8, "ωB97M-V in C-PCM": -42.6}, {"member": "NH₃", "ωB97M-V": 11.4, "PBE0-D3(BJ)": 12.9, "r²SCAN-D4": 10.6, "LC-ωPBE-D3(BJ)": 15.4, "CCSD(T)": 10.7, "ωB97M-V in C-PCM": 11.5}, {"member": "NH₂OH, by its O", "ωB97M-V": -27.6, "PBE0-D3(BJ)": -22.2, "r²SCAN-D4": -30.2, "LC-ωPBE-D3(BJ)": -20.0, "CCSD(T)": -27.6, "ωB97M-V in C-PCM": -28.0}, {"member": "H₂O₂, keeping its O–O bond", "ωB97M-V": -25.9, "PBE0-D3(BJ)": -21.2, "r²SCAN-D4": -32.1, "LC-ωPBE-D3(BJ)": -17.4, "CCSD(T)": -25.8, "ωB97M-V in C-PCM": -28.6}, {"member": "acetic acid", "ωB97M-V": -26.9, "PBE0-D3(BJ)": -22.2, "r²SCAN-D4": -28.8, "LC-ωPBE-D3(BJ)": -21.5, "CCSD(T)": -26.0, "ωB97M-V in C-PCM": -28.6}], "agreement": {"margin": 4.0, "all methods": {"on_each_member's_sign": {"agree": 9, "disagree": 0}, "on_each_pair's_order": {"agree": 31, "disagree": 0, "too_close_to_tell": 5}}, "PBE0-D3(BJ) against ωB97M-V": {"on_each_member's_sign": {"agree": 9, "disagree": 0}, "on_each_pair's_order": {"agree": 33, "disagree": 0, "too_close_to_tell": 3}, "mean_difference": 2.6, "mean_absolute_difference_as_percent_of_the_mean_size": 6.5, "mean_absolute_difference_in_changes_between_members_as_percent_of_their_mean_size": 7.5}, "r²SCAN-D4 against ωB97M-V": {"on_each_member's_sign": {"agree": 9, "disagree": 0}, "on_each_pair's_order": {"agree": 33, "disagree": 0, "too_close_to_tell": 3}, "mean_difference": -3.64, "mean_absolute_difference_as_percent_of_the_mean_size": 7.2, "mean_absolute_difference_in_changes_between_members_as_percent_of_their_mean_size": 4.8}, "LC-ωPBE-D3(BJ) against ωB97M-V": {"on_each_member's_sign": {"agree": 9, "disagree": 0}, "on_each_pair's_order": {"agree": 32, "disagree": 0, "too_close_to_tell": 4}, "mean_difference": 4.39, "mean_absolute_difference_as_percent_of_the_mean_size": 10.2, "mean_absolute_difference_in_changes_between_members_as_percent_of_their_mean_size": 9.5}, "CCSD(T) against ωB97M-V": {"on_each_member's_sign": {"agree": 9, "disagree": 0}, "on_each_pair's_order": {"agree": 32, "disagree": 0, "too_close_to_tell": 4}, "mean_difference": 0.3, "mean_absolute_difference_as_percent_of_the_mean_size": 0.9, "mean_absolute_difference_in_changes_between_members_as_percent_of_their_mean_size": 1.7}, "ωB97M-V in C-PCM against ωB97M-V": {"on_each_member's_sign": {"agree": 9, "disagree": 0}, "on_each_pair's_order": {"agree": 32, "disagree": 0, "too_close_to_tell": 4}, "mean_difference": 1.41, "mean_absolute_difference_as_percent_of_the_mean_size": 6.7, "mean_absolute_difference_in_changes_between_members_as_percent_of_their_mean_size": 12.1}}}]}